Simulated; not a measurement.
{"formula": "C26H24Br2CuN4O8", "space_group": "P-1", "property": "orbital make-up of the electronic states", "method": {"name": "r²SCAN+rVV10, with Löwdin's projections of the states", "program": "our DFT code", "known_error": "In our tests on 61 crystals, our DFT code and VASP agreed within 0.05 eV on a centre and 1 point on a share nine times in ten, but another choice of orbitals often changes a share by 10 to 60% of itself, and typically moves a centre by 0.1 eV, or by 0.3 for an early metal's d and 0.7 for a metal's p."}, "notes": ["Our DFT code projects the states on free atoms' orbitals, made orthogonal by Löwdin's method, and our own script averages over energy, so counts and shares are approximate.", "A shell's centre is the mean energy of the middle 80% of its filled states, over all its element's atoms, and its marks are the means around their 10% and 90% points. Its count includes its share of the bonds, so a formally empty shell has one too.", "Energies are from the valence-band top, and states are counted down to −12 eV. A shell may have gaps between its marks, so its centre is a mean and needn't be a level. Weight in a distant band can pull a mark far out, and the centre too.", "The shares of the highest filled and the lowest empty state are means over any states that are degenerate with them. Those within 0.3 eV can differ, since a flatter band nearby can outweigh that state.", "The rest of the states lies in shells that aren't named, such as most elements' outer s, or in no orbital, as between the atoms. Most metals' empty p shells aren't projected on, so their neighbours' counts and shares take in part of that weight.", "These states are calculated without spin–orbit coupling, which would split Br 4p.", "The remaining notes are on the crystal's structure and ground state.", "r²SCAN binds monovalent Cu in oxides too weakly against divalent Cu and the metal, by about 0.1 eV for each Cu atom in our test against measurement. So it makes Cu₂O unstable against CuO and Cu, though the real one is stable.", "Without a U, the gap in r²SCAN+rVV10 of a compound with moments on an open d shell can be several times too narrow.", "r²SCAN+rVV10 can choose the wrong magnetic order, or give one to a crystal that really has none."], "caution": "Some of these results are doubtful; see the notes after them.", "structure": {"cell": {"a": 7.688, "b": 9.533, "c": 9.8, "alpha": 75.01, "beta": 74.37, "gamma": 84.12}, "sites": [["N", "2i", 0.0005, 0.0818, 0.7925], ["N", "2i", 0.3391, 0.8528, 0.5671], ["H", "2i", 0.0101, 0.7573, 0.6081], ["H", "2i", 0.0654, 0.4978, 0.8067], ["H", "2i", 0.1285, 0.6387, 0.2765], ["H", "2i", 0.256, 0.2725, 0.4774], ["H", "2i", 0.2536, 0.164, 0.7402], ["H", "2i", 0.2542, 0.9927, 0.1704], ["H", "2i", 0.2444, 0.7932, 0.6493], ["H", "2i", 0.2629, 0.8381, 0.9053], ["H", "2i", 0.405, 0.9571, 0.854], ["H", "2i", 0.3916, 0.2278, 0.0558], ["H", "2i", 0.436, 0.8944, 0.5979], ["H", "2i", 0.4161, 0.6389, 0.8571], ["Cu", "1a", 0, 0, 0], ["C", "2i", 0.0093, 0.8027, 0.4949], ["C", "2i", 0.0294, 0.263, 0.0869], ["C", "2i", 0.0769, 0.4721, 0.1818], ["C", "2i", 0.1408, 0.1547, 0.697], ["C", "2i", 0.1404, 0.2145, 0.5522], ["C", "2i", 0.144, 0.9346, 0.2521], ["C", "2i", 0.1502, 0.3549, 0.1213], ["C", "2i", 0.1547, 0.8789, 0.3955], ["C", "2i", 0.1842, 0.5482, 0.2292], ["C", "2i", 0.3194, 0.9114, 0.4331], ["C", "2i", 0.3332, 0.3165, 0.1055], ["C", "2i", 0.3645, 0.5041, 0.217], ["C", "2i", 0.4417, 0.3902, 0.1545], ["O", "2i", 0.1042, 0.1817, 0.0015], ["O", "2i", 0.1363, 0.7328, 0.851], ["O", "2i", 0.3133, 0.9105, 0.9384], ["O", "2i", 0.4318, 0.9945, 0.3397], ["Br", "2i", 0.4896, 0.3983, 0.7106]], "relaxed_in": "r²SCAN+rVV10", "starting_structure": "a measured one from the Crystallography Open Database"}, "values": {"filled_shells": {"N 2p": {"electrons_per_atom": 3.7, "centre_eV": -5.53, "lower_mark_eV": -9.9, "upper_mark_eV": -1.7}, "H 1s": {"electrons_per_atom": 0.6, "centre_eV": -6.7, "lower_mark_eV": -10.2, "upper_mark_eV": -3.6}, "Cu 3d": {"electrons_per_atom": 9.3, "centre_eV": -1.91, "lower_mark_eV": -4.3, "upper_mark_eV": -0.3}, "C 2p": {"electrons_per_atom": 2.6, "centre_eV": -5.43, "lower_mark_eV": -9.9, "upper_mark_eV": -1.7}, "O 2p": {"electrons_per_atom": 4.8, "centre_eV": -3.7, "lower_mark_eV": -7.7, "upper_mark_eV": -1.3}, "Br 4p": {"electrons_per_atom": 5.0, "centre_eV": -2.62, "lower_mark_eV": -5.8, "upper_mark_eV": -1.1}}, "shares_within_0.3_eV_of_the_valence_band_top_percent": {"Cu 3d": 48, "O 2p": 29, "N 2p": 10, "C 2p": 5, "H 1s": 1, "the rest": 6}, "shares_within_0.3_eV_of_the_conduction_band_bottom_percent": {"Cu 3d": 59, "O 2p": 15, "N 2p": 11, "C 2p": 5, "H 1s": 1, "the rest": 8}, "shares_of_the_highest_filled_state_percent": {"Cu 3d": 65, "O 2p": 26, "N 2p": 2, "C 2p": 2, "H 1s": 1, "the rest": 4}, "shares_of_the_lowest_empty_state_percent": {"Cu 3d": 58, "O 2p": 15, "N 2p": 11, "C 2p": 7, "H 1s": 1, "the rest": 8}, "other_spins_edge_below_the_valence_band_top_eV": 0.02, "other_spins_edge_above_the_conduction_band_bottom_eV": 0.38, "top_and_bottom_have_opposite_spins": false}, "ground_state": {"method": "r²SCAN+rVV10", "program": "our DFT code", "energy_above_hull_meV_per_atom": 226, "magnetic_order": "ferromagnetic", "kind_of_order_is_decided_in_this_method": false}, "notes_on_the_results": {"notes": ["What a shell has below the lowest energy that is counted, as in the 2s bands of N, O and F, is left out, so its count can be short. That limit may run through a band here, so the marks and centres of H 1s may depend on it.", "The remaining notes are on the crystal's structure and ground state.", "The magnetic order is undecided, since the lowest states are too close to rank with confidence. The spins lie 7.7 Å or more apart and hardly couple, so they would be paramagnetic at all but the lowest temperatures."]}, "run_times": {"this_property": ["Our DFT code, r²SCAN+rVV10 single point with density of states (65 atoms, 36 k-points, 288-point k-mesh for the density of states, spin-polarised): 12 min on 16 vCPUs (Intel Xeon)."]}}